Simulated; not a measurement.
{"formula": "NaAsS2", "space_group": "P2_1/c", "property": "Seebeck coefficient against doping and temperature", "of": {"carriers": "electrons"}, "method": {"name": "Boltzmann equation at a constant relaxation time, on r²SCAN's bands with spin–orbit coupling", "program": "The DFT code and BoltzTraP2 26.3.1", "known_error": "In our only tests with gaps over 1 eV in r²SCAN, on three oxides and TiCoSb, whose gaps reach 2.2 eV, it fell short of all 14 measured coefficients, typically by a third. Our checks add no k-points between the lines that a note describes, so a value can occasionally be off by several times what they show, above all where many bands cross near an edge, as in a supercell."}, "notes": ["Each mass is that of one parabolic band with as many electrons and the same conductivity or Seebeck coefficient.", "While one sign of carrier conducts, the coefficient depends on how the relaxation time changes with energy, and not on its length. The second set of values has scattering in proportion to the density of states, which in doped crystals missed measurements by more, nearly always falling short, and sometimes had the wrong sign.", "Doping only moves the Fermi level in the static crystal's bands, which is crude at 10²¹ per cm³. Phonon drag and polarons are left out, and whether the crystal can be so doped or so heated isn't calculated.", "The remaining notes are on the crystal's structure and ground state.", "The gap in r²SCAN is typically 20 to 30% too narrow, by our tests."], "caution": "Some of these results are doubtful; see the notes after them.", "values": {"net_doping_per_cm3": [1e+18, 1e+19, 1e+20, 1e+21], "seebeck_coefficient_microvolt_per_K": {"300 K": [-486, -291, -125, -27], "600 K": [-585, -388, -200, -58], "900 K": [-638, -440, -247, -88]}, "seebeck_coefficient_with_scattering_by_density_of_states_microvolt_per_K": {"300 K": [-434, -240, -81, -10], "600 K": [-530, -334, -156, -24], "900 K": [-588, -391, -203, -41]}, "seebeck_coefficient_by_axis_microvolt_per_K": {"best conducting": {"300 K": [-487, -293, -126, -26], "600 K": [-587, -389, -202, -53], "900 K": [-638, -440, -246, -78]}, "second": {"300 K": [-490, -296, -129, -30], "600 K": [-591, -394, -206, -74], "900 K": [-650, -452, -259, -114]}, "third": {"300 K": [-463, -267, -91, -25], "600 K": [-538, -340, -150, -67], "900 K": [-588, -391, -200, -104]}}, "conductivity_over_relaxation_time_1e18_per_ohm_m_s": {"300 K": [0.045, 0.45, 4.5, 44], "600 K": [0.045, 0.45, 4.5, 44], "900 K": [0.045, 0.45, 4.5, 43]}, "conductivity_over_relaxation_time_by_axis_1e18_per_ohm_m_s": {"best conducting": {"300 K": [0.096, 0.97, 9.8, 97], "600 K": [0.098, 0.98, 9.8, 95], "900 K": [0.098, 0.98, 9.8, 91]}, "second": {"300 K": [0.029, 0.29, 3.0, 31], "600 K": [0.03, 0.3, 3.1, 33], "900 K": [0.031, 0.31, 3.1, 34]}, "third": {"300 K": [0.01, 0.1, 0.85, 2.8], "600 K": [0.0079, 0.078, 0.67, 3.1], "900 K": [0.0062, 0.061, 0.55, 3.5]}}, "undoped_seebeck_coefficient_microvolt_per_K": {"900 K": -706}, "undoped_seebeck_coefficient_with_scattering_by_density_of_states_microvolt_per_K": {"900 K": -899}, "undoped_seebeck_coefficient_by_axis_microvolt_per_K": {"best conducting": {"900 K": -814}, "second": {"900 K": -608}, "third": {"900 K": -21}}, "undoped_conductivity_over_relaxation_time_1e18_per_ohm_m_s": {"900 K": 0.00084}, "undoped_conductivity_over_relaxation_time_by_axis_1e18_per_ohm_m_s": {"best conducting": {"900 K": 0.0017}, "second": {"900 K": 0.00061}, "third": {"900 K": 0.00018}}, "undoped_carriers_of_each_sign_per_cm3": {"900 K": 1.6e+16}, "fermi_level_above_the_conduction_band_bottom_eV": {"300 K": [-0.08, -0.02, 0.08, 0.36], "600 K": [-0.22, -0.09, 0.05, 0.35], "900 K": [-0.37, -0.19, 0.0, 0.34]}, "conductivity_mass_in_electron_masses": {"300 K": [0.62, 0.62, 0.62, 0.64], "600 K": [0.62, 0.62, 0.62, 0.65], "900 K": [0.63, 0.63, 0.63, 0.66]}, "seebeck_mass_in_electron_masses": {"300 K": [0.94, 0.95, 1.0, 0.9], "600 K": [1.0, 1.0, 1.0, 0.99], "900 K": [1.0, 1.0, 1.0, 1.0]}, "highest_power_factor_over_relaxation_time_1e10_W_per_m_K2_s": {"300 K": 7.4, "600 K": 20, "900 K": 35}, "doping_at_that_power_factor_per_cm3": {"300 K": 2e+20, "600 K": 2e+20, "900 K": 4e+20}, "seebeck_coefficient_at_that_power_factor_microvolt_per_K": {"300 K": -92, "600 K": -137, "900 K": -142}, "with_a_coefficient_of_at_least_100_microvolt_per_K": {"highest_power_factor_over_relaxation_time_1e10_W_per_m_K2_s": {"300 K": 7.4}, "doping_at_that_power_factor_per_cm3": {"300 K": 2e+20}, "seebeck_coefficient_at_that_power_factor_microvolt_per_K": {"300 K": -101}}, "gap_of_these_bands_eV": 1.55}, "structure": {"cell": {"a": 5.855, "b": 11.526, "c": 5.608, "beta": 90.65}, "sites": [["Na", "4e", -0.0013, 0.1248, 0.2631], ["As", "4e", 0.4423, 0.1444, 0.7499], ["S", "4e", 0.0725, 0.1258, 0.7644], ["S", "4e", 0.4942, 0.6606, 0.1605]], "relaxed_in": "r²SCAN", "starting_structure": "a measured one from the Crystallography Open Database"}, "ground_state": {"method": "r²SCAN", "program": "dft", "energy_above_hull_meV_per_atom": 0, "magnetic_order": "none"}, "notes_on_the_results": {"notes": ["The bands have a gap of 1.55 eV, against a gap of 1.55 eV without spin–orbit coupling.", "Within 0.3 eV of their bottom, the conduction bands have minima at the zone-boundary point k = (0.5, 0, 0) (one valley). Here k is in the reciprocal axes of the conventional cell. Valleys with a barrier of under 15 meV between them count as one. Where two bands cross, the interpolation can make the crossing look like a valley.", "The sums count the calculated bands' states within 1.2 eV of the band edges, with BoltzTraP2's limit on the Fermi function's argument (fd._FD_XMAX) set to 60. For the second set, our script finds the mean squared velocity at each energy in bins of 0.005 meV, on up to eight randomly shifted k-meshes.", "BoltzTraP2 interpolated the bands from 1,818 k-points that symmetry leaves distinct, and misses further points near the edges by about 1 meV. The crystal's lattice planes lie up to 11.5 Å apart, so each k-point near a band edge was put on a line of 16 across the zone, at right angles to those planes. As a check, the sums were repeated with lines of half as many, and with a Fourier series that is smoother from one line to the next, each time with other random shifts. That changes the given tables of Seebeck coefficients and conductivities by 4% or less, with a coefficient's size taken as at least 86 μV/K and at most 500.", "The undoped values hang on the gap, and the coefficient above all on the assumption that electrons and holes have the same relaxation time. At 900 K they hold only for a perfect crystal, since a real one's defects can outnumber so few carriers. At 300 and 600 K so few carriers cross the gap that they aren't given.", "The values without an axis are for grains of all orientations side by side. In so low a symmetry the axes are the conductivity's principal ones, which are found anew at each doping and temperature. It can conduct under 5% as well along the third as it does at best, so the coefficient there is of little use.", "The highest power factor is sought among the dopings of 10¹⁷ to 10²¹ per cm³ that give the coefficient the carriers' own sign, and leave the Fermi level within 0.5 eV of the gap. At 300 K its coefficient is under 100 μV/K in size, so the carriers' own conduction of heat would leave a poor thermoelectric."]}, "run_times": {"this_property": ["r²SCAN+SOC single point with band energies, 3 runs (16 atoms, 24 k-points): from 26 s (bands at 39 k-points) to 82 s (bands at 212 k-points) on 16 vCPUs (AMD EPYC), summing to 3.0 min.", "r²SCAN+SOC single point with band energies, 6 runs (16 atoms, 24 k-points): from 1.7 min to 4.5 min (both of those: bands at 242 k-points) on 16 vCPUs (Intel Xeon), summing to 19 min.", "BoltzTraP2, band interpolation and Boltzmann transport, 3 runs (16 atoms, 14 bands): from 17 s (942 irreducible k-points) to 39 s (1,818 irreducible k-points) on 4 vCPUs (AMD EPYC), summing to 91 s.", "BoltzTraP2, band interpolation and search for valleys (16 atoms, 14 bands, 373 irreducible k-points): 3 s on 4 vCPUs (AMD EPYC).", "Together these used 6.0 vCPU-hours."]}}